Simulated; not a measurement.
{"step": "AlCpI2* → AlI2* + (Cp)*", "abbreviations": {"Cp": "cyclopentadienyl, C5H5"}, "face": "θ-CuAl₂(101)", "about": "Part of a network of reactions for the thermal atomic layer deposition of CuAl2 on itself. The slab was cut from the crystal at rev-vdW-DF2's lattice (a = 6.044, c = 4.870 Å), and is 6.3 Å thick, with its lowest 42% of atoms held and Al and Cu outermost. In rev-vdW-DF2 its surface energy is 20% above that of the lowest face that was tried, (001), at chemical potentials midway between those of the film's equilibria with its two neighbouring solids. In rev-vdW-DF2's tests of this slab with Cl, CO and an adatom, a finer k-mesh than the energies' moved an energy of adsorption by up to 0.03 eV (2.5%), a wider cell (where the site was the same) by 0.01 eV (1.1%), and more held layers by 0.11 eV (10.4%), where the percentages are of those energies' mean size. By rev-vdW-DF2's static energies this ending would take up more Al even at the film's Al-poor limit, so a lone fragment here binds to a face that would probably be partly covered. The film is taken to be this form of the crystal, though it may grow in another, or be amorphous.", "method": "Plane-wave PAW DFT in our DFT code. rev-vdW-DF2 made the structures and vibrations, from starts that learned potentials proposed, and r²SCAN+rVV10, optB88-vdW and RPBE are single points on those structures. optB88-vdW is close kin to rev-vdW-DF2, so their agreement shows little, and RPBE has no dispersion, so it binds large fragments too weakly. A star marks what is adsorbed. Each fragment is alone in its cell on a clean face, where a film that grows is crowded and rough. Energies are electronic, with no zero-point energy unless they say so. The slab is Al48Cu24, with its lowest 30 atoms held, in a cell of 1.41 nm² by 25 Å, with a dipole correction. Its k-mesh is 2×2 shifted for structures and 3×3 shifted for energies, which are extrapolated from a Gaussian smearing of 0.2 eV. Each energy had a search for lower electronic states. rev-vdW-DF2's also tested for a magnet, and the other methods have spin only where it found one. Wavenumbers are with the slab held still, so by the reduced mass the stretch of a bond to one of its atoms is too low, by up to about half where that atom is much the lighter. Reactants and products are each at their lowest found, and apart, from runs that aren't among those timed here. Free molecules and solids were relaxed in rev-vdW-DF2 too, in cells and meshes of their own, and each method has one cutoff for them and the slab. Atoms count as bonded within 1.22 times the sum of their covalent radii plus 0.1 Å, and hollows of different stacking aren't told apart.", "search": "The learned potential PET-MAD began 32 scans, and refined the lowest, which it also tried at 24 other places. Another learned potential climbed from 32 copies of the lowest tops. DFT tried 3 of the lowest paths, and a lower one may exist. Moves between sites and conformers are taken to be faster than the step. One calculator jumped between all these structures, which is the likely cause of any warning on its trajectory's energy.", "known_errors": ["Against 15 barriers of small molecules on Ru, Rh, Ir and NiAl, derived from measurements (three are those of functionals that match molecular beams, one of them RPBE), the mean absolute error was 0.41 eV (46% of the mean size) in rev-vdW-DF2, 0.50 (55%) in r²SCAN+rVV10, 0.35 (39%) in optB88-vdW and 0.16 (18%) in RPBE. On average rev-vdW-DF2 put the 7 from the gas 0.56 eV (77%) too low, the 5 splittings on the surface 0.29 eV (31%) too low and the 3 recombinations 0.28 eV (22%) too high. In rev-vdW-DF2, 29 differences between them of over 0.2 eV (0.87 on average) were 58% off, and 86% had the right sign. So rev-vdW-DF2 missed our pass mark (0.2 eV and 25%, with differences under 50% off and 85% right in sign). RPBE met it. Trends between faces are barely tested. No measured case had a halogen, a precursor or a large ligand, or was on Mo or a silicide.", "In all 26 whole reactions that were checked against tabulated enthalpies (of metal halides, carbonyls and RuO₄), all four methods put the way from the gaseous precursor to the film too far uphill, by a mean 1.6 to 1.9 eV a molecule (47% to 57% of the mean size). Their spread doesn't show this error, and how it's shared among the steps is unknown.", "A random 162 steps were searched again on PET-MAD alone, about three times as hard and from another seed. In rev-vdW-DF2 its top was over 0.1 eV lower (about 14% of a typical barrier) in 24, and that much higher in 11. Only 10 of the lower ones were converged saddles that lead to the products, and those were at most 0.5 eV lower.", "As a test of the program alone, VASP made r²SCAN+rVV10 single points on the same structures for 1099 steps of smaller fragments without spin. Its barriers differed from our DFT code's by a mean 0.004 eV (0.6% of their mean size), and by at most 0.03."], "outcome": "The top is a saddle that was converged on DFT's forces, with a negative curvature along its mode. DFT relaxations from its two sides gave the structures before and after it. Those could stop at 0.05 eV/Å, so either may be a shelf and no true minimum.", "top_above_the_reactants_eV": {"rev-vdW-DF2": 0.57, "r²SCAN+rVV10": 0.59, "optB88-vdW": 0.56, "RPBE": 0.45, "range": "0.14 eV, 26% of their mean size (0.03 eV without RPBE)"}, "top_above_the_free_molecule_eV": {"rev-vdW-DF2": -1.39, "r²SCAN+rVV10": -1.51, "optB88-vdW": -1.47, "RPBE": -0.14, "range": "1.37 eV, 122% of their mean size (0.12 eV without RPBE)", "signs": "agree"}, "reaction_energy_eV": {"rev-vdW-DF2": 0.25, "r²SCAN+rVV10": 0.2, "optB88-vdW": 0.27, "RPBE": 0.17, "range": "0.10 eV, 45% of their mean size (0.07 eV without RPBE)", "signs": "agree"}, "rates": {"about": "By transition-state theory, at kT/h over the highest in free energy of the top and the two sides, with no tunnelling, diffusion or count of equivalent paths. Where two fragments meet, a constant is per site, and is to be multiplied by both coverages. The adsorbate's atoms vibrate harmonically on a rigid slab, with imaginary modes and those under 50 cm⁻¹ raised to that, which understates the entropy of what is loosely bound.", "°C": [200, 300, 400], "forward": {"rev-vdW-DF2_zero_point_change_to_the_top_eV": -0.02, "rev-vdW-DF2_prefactor_over_the_top_at_300_°C_per_s": "1.6e+12", "log10_rate_constant_per_s": {"rev-vdW-DF2": [6.4, 7.4, 8.1], "r²SCAN+rVV10": [6.1, 7.2, 7.9], "optB88-vdW": [6.4, 7.5, 8.2], "RPBE": [7.6, 8.4, 9.0], "range": [1.5, 1.2, 1.1], "range_without_RPBE": [0.3, 0.3, 0.3]}}, "backward": {"rev-vdW-DF2_zero_point_change_to_the_top_eV": -0.01, "rev-vdW-DF2_prefactor_over_the_top_at_300_°C_per_s": "1.9e+12", "log10_rate_constant_per_s": {"rev-vdW-DF2": [9.1, 9.7, 10.1], "r²SCAN+rVV10": [8.3, 9.0, 9.5], "optB88-vdW": [9.3, 9.8, 10.2], "RPBE": [9.5, 10.0, 10.3], "range": [1.2, 1.0, 0.8], "range_without_RPBE": [1.0, 0.8, 0.7]}}, "from_the_gas": {"about": "Of an ideal gas that is trapped at every collision, and then either leaves or takes this step, on 15 sites a nm².", "collisions_per_site_and_s_at_10_Pa": [4300.0, 3900.0, 3600.0], "log10_chance_per_collision": {"rev-vdW-DF2": [0.0, 0.0, 0.0], "r²SCAN+rVV10": [0.0, 0.0, 0.0], "optB88-vdW": [0.0, 0.0, 0.0], "RPBE": [-3.9, -4.1, -4.1], "range": [3.9, 4.1, 4.1], "range_without_RPBE": [0.0, 0.0, 0.0]}}}, "in_rev-vdW-DF2": {"apart": {"AlCpI2*": "Al to 1 Al and 1 Cu; I to 1 Al (×2)", "AlI2*": "Al to 1 Al and 1 Cu; I to 1 Al", "(Cp)*": "C to 1 Al; C to 1 Cu"}, "along_the_path": {"before": {"eV_against_the_top_on_the_structures_mesh": -0.57, "parting_Al1–C4_Å": 2.15, "bonded": "Al to 1 Al and 1 Cu; C to 1 Al; I to 1 Al (×2)"}, "top": {"eV_against_the_top_on_the_structures_mesh": 0.0, "parting_Al1–C4_Å": 3.62, "bonded": "Al to 1 Al and 1 Cu; C to 1 Al; C to 1 Cu; I to 1 Al"}, "after": {"eV_against_the_top_on_the_structures_mesh": -0.25, "parting_Al1–C4_Å": 5.04, "bonded": "Al to 1 Al and 1 Cu; C to 1 Al; C to 1 Cu; I to 1 Al"}}, "at_the_top": {"bonds_to_the_slab_Å": {"Al1–Cu(s)": [2.37], "Al1–Al(s)": [2.71], "C8–Al(s)": [2.15], "C10–Cu(s)": [2.33], "I12–Al(s)": [2.95]}, "own_bonds_Å": {"C2–C4": 1.42, "C4–C6": 1.4, "C6–C8": 1.43, "C2–C10": 1.41, "C8–C10": 1.47, "Al1–I12": 2.65, "Al1–I13": 2.55}, "bader_charge_e": -0.62, "bader_charges_e": {"Al1": 1.39, "C2": -0.04, "C4": -0.05, "C6": -0.09, "C8": -0.49, "C10": -0.19, "I12": -0.69, "I13": -0.69}, "work_function_eV": {"clean": 4.6, "with_it": 4.68}, "d_band_centre_of_the_bonded_atoms_when_clean_eV": -3.3, "largest_move_of_a_slab_atom_Å": 0.75, "wavenumbers_cm-1": "33i 15 26 31 47 58 64 89 98 116 132 159 261 275 347 576 593 666 755 771 809 815 849 904 961 999 1046 1061 1101 1231 1306 1347 1403 1446 3033 3047 3111 3120 3131", "structure_Å": "Al1 0.00 0.00 1.82; C2 2.77 -3.79 2.55; H3 2.47 -4.83 2.64; C4 2.09 -2.67 3.09; H5 1.15 -2.71 3.64; C6 2.82 -1.52 2.80; H7 2.58 -0.51 3.11; C8 3.95 -1.87 1.99; H9 4.88 -1.29 1.96; C10 3.93 -3.34 1.90; H11 4.84 -3.93 1.77; I12 -2.01 -1.53 2.62; I13 0.53 1.46 3.84; Cu(s) 1.00 -0.34 -0.30; Al(s) -0.39 1.83 -0.13; Al(s) 3.12 -1.56 0.04; Cu(s) 4.04 -4.22 -0.25; Al(s) -3.28 -1.99 -0.01"}}, "notes": ["No barrier was sought between the gas and its adsorbed state."], "run_times": ["a search for a fragment's poses with the learned potential PET-MAD (85 atoms): 778 s on 16 vCPUs (AMD EPYC).", "a search for a step's saddles with the learned potential PET-MAD (85 atoms): 1,910 s on 16 vCPUs (Intel Xeon).", "rev-vdW-DF2 search for a saddle and its ends in our DFT code, with the learned potential PET-MAD choosing the steps, 2 runs (85 atoms): 822 to 864 s each on 16 vCPUs (AMD EPYC, Intel Xeon).", "rev-vdW-DF2 relaxation of a slab in our DFT code (72 atoms): 53 s on 16 vCPUs (Intel Xeon).", "rev-vdW-DF2 single point on a slab in our DFT code, with a search for lower electronic states, 3 runs (72 to 85 atoms): 18 to 326 s each on 16 vCPUs (AMD EPYC, Intel Xeon).", "r²SCAN+rVV10 single point on a slab in our DFT code, with a search for lower electronic states, 2 runs (72 to 85 atoms): 308 to 322 s each on 16 vCPUs (Intel Xeon).", "optB88-vdW single point on a slab in our DFT code, with a search for lower electronic states, 2 runs (72 to 85 atoms): 32 to 92 s each on 16 vCPUs (Intel Xeon).", "RPBE single point on a slab in our DFT code, with a search for lower electronic states, 2 runs (72 to 85 atoms): 27 to 96 s each on 16 vCPUs (AMD EPYC, Intel Xeon).", "searches for saddles and their ends with a learned potential, and not DFT (85 atoms): 28 s on one shared H100.", "rev-vdW-DF2 force constants of an adsorbate by finite differences in our DFT code, 3 runs (85 atoms): 319 to 570 s each on 16 vCPUs (AMD EPYC, Intel Xeon)."]}